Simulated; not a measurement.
{"material": "amorphous W₅₁Y₂₀Pd₁₇Al₁₂", "nominal_atomic_percent": {"Al": 12.0, "Pd": 17.0, "W": 51.0, "Y": 20.0}, "how_its_cells_were_made": "The learned potential PET-MAD-S 1.6 cooled 6 melts of about 100 atoms (starting temperature 2900 to 3200 K) at 32 to 35 K/ps, with its pressure corrected to DFT's, to 45% of their starting temperature, and then to 300 K in a few ps. VASP, in r²SCAN at one k-point, without spin, then relaxed each glass's atoms and volume at 0 K. So fast a quench leaves more disorder than a real glass has, and the composition may really crystallise or unmix.", "caution": "Some of these results are doubtful; see the notes after them.", "cell": "Number 6 of 6. One cell's values scatter about the glass's.", "atoms_in_the_cell": {"Al": 12, "Pd": 17, "W": 51, "Y": 20}, "structure": {"method": "A learned potential's quench, relaxed in r²SCAN by VASP.", "cubic_cell_side_angstrom": 12.359, "positions_angstrom": {"Al": [[5.06, 2.41, 10.79], [5.88, 9.38, 1.19], [2.67, 6.48, 11.79], [7.08, 0.23, 1.84], [1.53, 8.68, 11.15], [1.56, 8.43, 7.25], [10.76, 7.43, 4.79], [7.78, 4.63, 4.58], [1.23, 3.6, 7.06], [8.84, 6.14, 0.35], [7.17, 1.95, 8.95], [8.23, 11.87, 9.6]], "Pd": [[8.51, 6.68, 5.39], [7.2, 10.31, 3.07], [11.13, 8.04, 11.52], [0.45, 5.95, 6.14], [9.58, 10.46, 8.01], [10.17, 12.32, 11.16], [0.86, 8.24, 4.86], [8.69, 3.99, 8.03], [0.49, 1.5, 6.12], [4.47, 5.24, 9.94], [9.83, 5.7, 10.27], [6.24, 7.33, 9.09], [6.43, 6.78, 12.35], [2.82, 1.08, 10.06], [7.0, 11.03, 11.64], [11.4, 8.5, 7.09], [11.8, 3.94, 8.82]], "W": [[6.94, 9.72, 8.03], [12.16, 5.92, 3.14], [10.79, 7.61, 1.73], [4.34, 9.35, 7.84], [8.7, 2.35, 3.7], [1.83, 4.64, 1.35], [7.03, 0.28, 4.51], [1.6, 2.13, 2.54], [1.08, 4.04, 4.19], [4.7, 11.85, 0.42], [4.66, 0.38, 5.69], [7.34, 2.48, 6.19], [5.68, 3.12, 4.37], [6.9, 12.3, 7.05], [1.06, 7.56, 1.32], [7.57, 1.41, 11.82], [4.7, 8.58, 3.66], [2.69, 5.69, 7.64], [11.22, 1.53, 4.2], [9.71, 5.11, 2.67], [3.8, 4.0, 2.75], [2.28, 10.35, 8.99], [4.36, 1.25, 2.91], [12.08, 12.15, 2.48], [3.41, 4.81, 5.36], [8.68, 3.35, 0.87], [9.83, 1.19, 1.38], [5.71, 10.28, 5.52], [0.26, 10.1, 0.85], [3.15, 7.42, 9.21], [11.35, 9.62, 3.1], [3.14, 9.25, 1.07], [2.28, 12.05, 1.51], [3.24, 1.99, 0.4], [5.85, 2.57, 1.04], [9.52, 12.04, 3.51], [4.37, 4.56, 0.13], [2.49, 6.53, 3.45], [1.77, 9.95, 3.16], [6.73, 4.75, 2.08], [4.53, 11.09, 3.09], [2.15, 0.01, 4.2], [5.43, 6.02, 4.14], [3.79, 7.47, 6.03], [3.01, 10.23, 5.61], [2.59, 12.27, 7.1], [2.88, 2.32, 5.04], [11.45, 3.19, 2.34], [4.37, 6.82, 1.69], [6.36, 7.94, 6.12], [2.42, 11.2, 11.52]], "Y": [[4.3, 2.63, 7.77], [7.16, 4.62, 10.63], [11.61, 10.2, 9.86], [12.24, 10.92, 5.85], [8.25, 8.53, 10.82], [9.7, 0.83, 6.79], [2.08, 3.79, 10.26], [6.02, 5.25, 7.19], [5.09, 11.94, 9.41], [0.33, 0.93, 8.78], [4.74, 8.95, 10.94], [0.07, 6.69, 9.2], [9.33, 10.43, 0.95], [10.59, 4.2, 5.8], [9.85, 2.61, 10.31], [8.82, 9.84, 5.44], [0.22, 1.31, 12.15], [7.77, 7.57, 2.81], [11.62, 5.11, 12.33], [9.12, 7.14, 7.96]]}}, "density": {"method": "The volume that VASP's r²SCAN gave after the learned potential's quench.", "known_error": "Against 31 measured amorphous metals it was 3% high on average, and its root-mean-square error in a change was 9%.", "g_per_cm3": 11.7}, "resistivity": {"method": "Calculated by the Kubo–Greenwood formula, in r²SCAN without spin, by our plane-wave PAW DFT code, at 500 eV on a shifted 3×3×3 mesh. The formula's delta function is broadened to a half-width of 0.1 eV at 1/e of its height. The conductivity is averaged over the axes. The structure is VASP's relaxed one, with no thermal motion, so the temperature enters only by the Fermi function. Spin–orbit coupling, localisation beyond the cell, and a real sample's impurities, voids and surfaces are left out.", "known_error": "It narrowly missed our bar on 93 measured amorphous metals with under 40% of Mn, Fe and Co. It was about 10% low on average, and the root-mean-square error of the logarithm was 26% (32% among films), against 53% for one constant. By a split made afterwards, the 71 that are based on transition metals give 21% against 28%, with 83% of clearly different pairs in the right order, where our bar is 85%. All ten that measure over 300 µΩ cm came out at 0.4 to 0.7 of that. Only one of the 93 held nitrogen, and none was a boride or phosphide of an early transition metal.", "cautions": ["Some of these results are doubtful; see the notes after them."], "at_300_k_microohm_cm": 198.0, "at_other_broadenings_microohm_cm": {"0.05 eV": 210.0, "0.2 eV": 191.0, "0.4 eV": 183.0}, "notes_on_the_results": {"cautions": ["In this cell, the program found no broadening at which the conductivity is level at 300 K.", "Among the checked alloys that were calculated at 100 to 200 µΩ cm, one constant did as well as this method (22%), so a small difference from another such alloy may not be real."]}}, "density_of_states": {"method": "Our sums over the same levels, in r²SCAN without spin, by our plane-wave PAW DFT code, each broadened by exp(−x²/s²) with s = 0.15 eV, and counting both spins.", "known_error": "It wasn't checked against measurements. A measured Sommerfeld coefficient is larger than the bare one, by the electrons' coupling to vibrations and spins.", "at_the_fermi_level_per_ev_and_atom": 0.66}, "notes_on_the_results": {"caution": ["Some or all of this alloy's cells have partly unmixed, into domains about as wide as a cell. So the values can depend on the cell's size, and needn't be a uniform glass's."]}, "run_times": ["r²SCAN ground state and Kubo–Greenwood sums in our DFT code (100 atoms): 358 s on 16 vCPUs (AMD EPYC)."]}